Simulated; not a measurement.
{"property": "hyperfine couplings of a paramagnetic defect, as ESR and ENDOR would see them", "host": "wurtzite GaN", "formula": "GaN", "defect": "Ga on a site of N", "symbol": "Ga_N", "charge": -1, "spin_S": "1/2", "method": "Every coupling is calculated by DFT, and not measured, in the plane-wave PAW program VASP 6.6.1 (a patched build), with the tensors as in Szász, Hornos, Marsman and Gali (Phys. Rev. B 88, 075202). Each is under its method's name: the screened hybrid HSE06; DD-PBE0, an unscreened hybrid with a share of 1/ε∞ = 0.184 of exact exchange (with ε∞ from r²SCAN in our DFT code); the meta-GGA r²SCAN; or the GGA PBEsol. With less exact exchange a trapped carrier tends to spread further. The cell has 156 sites, on r²SCAN's lattice from our DFT code, with one mean-value k-point, a cutoff of 405 eV and the PAW files Ga_d_GW and N. The starting structure and the spin came from an earlier search over sites, shapes and spins, in r²SCAN and HSE06 in our DFT code. HSE06 relaxed it at that spin, aiming at forces under 0.05 eV/Å. Each method was then made self-consistent at that one structure and spin, from HSE06's orbitals. To show the one k-point's error, which is probably smaller in the hybrids, PBEsol was also run on a 2×2×2 Monkhorst–Pack mesh. The contact term includes VASP's perturbative term for the core's polarisation at N, which VASP finds with a GGA's potential in every method. It leaves out the frozen core's polarisation at Ga. The calculation is scalar-relativistic, with no spin–orbit coupling, and so has no g shift and no orbital term. It has no vibrations either. Nuclear spins, moments and abundances are from EasySpin's table, after Stone (IAEA INDC(NDS)-0658 and 0650).", "lab_check": "For nuclei other than transition-metal guests' own, the method passed its check against 73 measured couplings of 45 centres: HSE06's median error in a coupling's size was 7%, with 65 within 30%. DD-PBE0's was 7%, r²SCAN's 10% and PBEsol's 19%. HSE06's median error in 16 measured quadrupole couplings' sizes was 8%, and 58 of 71 centres had the point group of their source's model. Signs weren't checked, and many of the measured values were read from abstracts or from others' tables. Another 8 measured centres have no finished calculation.", "known_error": "In tests in HSE06 on a few centres, the largest coupling of the atom with the most spin changed by up to 7% in a cell twice as large (5 centres, in SiC, AlN, Si₃N₄ and HfO₂), by up to 3% with a higher cutoff and finer grids (9 centres), and by under 1% when relaxed further (10). In the first two of those tests, weaker couplings changed by up to 11% and 6%. All of those were at the Γ point. For five more centres in smaller cells of InGaZnO₄, In₂O₃ and ZnO, three of them at a mean-value point, the higher cutoff and finer grids changed none by over 4%. In narrower gaps the spin reaches further, and the errors are larger: for Se⁺ in Si, in PBEsol, 512 sites on a mesh changed the nearest Si's coupling by about 20%, and a weaker one by over a factor of two. Each PAW file was tested on a few small radicals or free ions, against all-electron X2C in PySCF in the same functional, with the coupling's operator by our own code. Each isotope below has VASP's error in a for the worst test with s-like spin, and for the worst with pure p or d spin, whose a comes from polarisation alone, where there was such a test. Those errors are percentages of the all-electron HSE06 value, and a positive one lies on the side away from zero. With p or d spin, much of r²SCAN's and PBEsol's difference from HSE06 in a is this error in the core's treatment, so b and the atoms' spins compare the functionals more fairly. The field gradients weren't tested in that way. Quadrupole couplings of B, Zn, Ga, Ge and In may be somewhat off. Searching 47 defects again, with three times the random moves, found a state that was over 0.1 eV lower at 5 of their 154 stable charges (3%), all in oxides.", "definitions": "Couplings are for H = S·A·I, with the state's whole spin S, and include the sign of the isotope's magnetic moment. The isotropic part a is the contact term. The axial part b is half of the dipolar principal value of largest size, so an axial tensor has a + 2b along its axis and a − b across it. At g = 2, 28.0 MHz splits a line by 1 mT. Vzz is the electric field gradient's principal value of largest size, and η is |Vxx − Vyy|/|Vzz|. In the methods other than HSE06, b and Vzz are from the principal values whose axes lie nearest to HSE06's. An atom's spin is the net spin, in electrons, of all the space that is nearer to it than to any other atom, so a vacancy's is shared among its neighbours. The parts by angular momentum are those within its PAW sphere, which misses much of a diffuse orbital and can take in some of a neighbour's. Places are in Å from the defect's middle. They and the axes are in the Cartesian frame of the primitive cell below. A small v is a vacancy.", "structure_in_HSE06": {"in_words": "One Ga lies on a 4-fold site of N, with 4 Ga at 2.20 to 2.26 Å.", "atoms_as_element_x_y_z_spin": ["Ga 0.00 0.00 0.00 0.34", "Ga -0.02 -0.01 -2.20 0.01", "Ga 0.09 -2.07 0.79 0.06", "Ga -1.75 1.12 0.80 0.06", "Ga 1.81 1.04 0.86 0.17"]}, "spin_on_all_atoms_by_element": {"HSE06": {"Ga": 0.68, "N": 0.33}, "DD-PBE0": {"Ga": 0.67, "N": 0.33}, "r²SCAN": {"Ga": 0.65, "N": 0.35}, "PBEsol": {"Ga": 0.64, "N": 0.36}, "PBEsol on the mesh": {"Ga": 0.64, "N": 0.36}}, "isotopes": {"⁶⁹Ga": {"I": "3/2", "γ/2π_MHz/T": 10.248, "Q_barn": 0.171, "natural_abundance_percent": 60.108, "tests_on_radicals": {"with s-like spin": {"all_electron_a_in_HSE06_MHz": 1783, "VASP's_error_percent": {"HSE06": -1, "r²SCAN": -3, "PBEsol": 0}}, "with pure p spin": {"all_electron_a_in_HSE06_MHz": -310, "VASP's_error_percent": {"HSE06": 22, "r²SCAN": 31, "PBEsol": 5}}, "VASP's_error_in_b_in_HSE06_percent": -2}}, "¹⁴N": {"I": "1", "γ/2π_MHz/T": 3.078, "Q_barn": 0.02044, "natural_abundance_percent": 99.632, "tests_on_radicals": {"with s-like spin": {"all_electron_a_in_HSE06_MHz": 127, "VASP's_error_percent": {"HSE06": 2, "r²SCAN": 13, "PBEsol": 5}}, "with pure p spin": {"all_electron_a_in_HSE06_MHz": 26.2, "VASP's_error_percent": {"HSE06": 6, "r²SCAN": 67, "PBEsol": 22}}, "VASP's_error_in_b_in_HSE06_percent": 3}}}, "about_the_shells": "No symmetry was imposed on the runs. The approximate point group has those of the crystal's operations that keep the nearby atoms within 0.07 Å (0.2 Å in a flexible network, if its bonds match), and the main spins and their couplings within 15%, in HSE06 or on a mesh if one was run. Spins and tensors are averaged over it, since the supercell and its k-point often have less symmetry than the defect. Where they split like nuclei by more than that, the group found is too low. A shell is the nuclei of one element that lie about as far from the defect's middle and whose principal values match within about 5% of the largest, by symmetry or by chance. Its values are their mean, and its place, neighbours and axis are those of one of them. Only the defect's own atoms, those with the most spin and the most strongly coupled are given, and none that lies nearly as close to the defect's image in the next cell. The values are for one frozen structure, whose spin can be gathered on fewer atoms than ESR finds. A real centre that hops or tunnels between like distortions shows their average, and one on another of the host's sites may differ.", "approximate_point_group": "Cs", "shells": [{"nucleus": "⁶⁹Ga", "count": 1, "role": "the defect's own and the one with the most spin in HSE06", "place_Å": "0.00 0.00 0.00", "neighbours": "4 Ga at 2.20 to 2.26 Å", "spin_on_each_atom": {"HSE06": 0.337, "DD-PBE0": 0.332, "r²SCAN": 0.329, "PBEsol": 0.31, "PBEsol on the mesh": 0.307}, "spin_in_its_sphere_in_HSE06": {"s": 0.002, "p": 0.24, "d": 0.005}, "axial_b_MHz": {"HSE06": 137, "DD-PBE0": 136, "r²SCAN": 138, "PBEsol": 127, "PBEsol on the mesh": 126}, "principal_values_in_HSE06_MHz": [-209, -207, 203], "axis_of_b_in_HSE06": "0.85 0.49 -0.21", "quadrupole_coupling_eQVzz/h_MHz": {"HSE06": 78.3, "DD-PBE0": 77.1, "r²SCAN": 74.6, "PBEsol": 70.8, "PBEsol on the mesh": 72.3}, "η_in_HSE06": 0.02}, {"nucleus": "⁶⁹Ga", "count": 1, "place_Å": "1.81 1.04 0.86", "from_the_nearest_atom_with_the_most_spin_Å": 2.26, "neighbours": "3 N at 1.93 to 1.96 Å and 1 Ga at 2.26 Å", "spin_on_each_atom": {"HSE06": 0.168, "DD-PBE0": 0.16, "r²SCAN": 0.154, "PBEsol": 0.138, "PBEsol on the mesh": 0.138}, "spin_in_its_sphere_in_HSE06": {"s": 0.037, "p": 0.092, "d": 0.012}, "isotropic_a_MHz": {"HSE06": 693, "DD-PBE0": 655, "r²SCAN": 615, "PBEsol": 548, "PBEsol on the mesh": 546}, "axial_b_MHz": {"HSE06": 61.9, "DD-PBE0": 59.6, "r²SCAN": 58.6, "PBEsol": 51.1, "PBEsol on the mesh": 50.9}, "principal_values_in_HSE06_MHz": [817, 632, 630], "axis_of_b_in_HSE06": "0.79 0.45 0.42", "quadrupole_coupling_eQVzz/h_MHz": {"HSE06": -8.25, "DD-PBE0": -8.06, "r²SCAN": -7.35, "PBEsol": -7.63, "PBEsol on the mesh": -7.77}, "η_in_HSE06": 0.22}, {"nucleus": "⁶⁹Ga", "count": 2, "place_Å": "-1.75 1.12 0.79", "from_the_nearest_atom_with_the_most_spin_Å": 2.22, "neighbours": "3 N at 1.94 to 1.99 Å and 1 Ga at 2.22 Å", "spin_on_each_atom": {"HSE06": 0.064, "DD-PBE0": 0.064, "r²SCAN": 0.062, "PBEsol": 0.062, "PBEsol on the mesh": 0.062}, "spin_in_its_sphere_in_HSE06": {"s": 0.011, "p": 0.029, "d": 0.007}, "isotropic_a_MHz": {"HSE06": 218, "DD-PBE0": 211, "r²SCAN": 203, "PBEsol": 190, "PBEsol on the mesh": 189}, "axial_b_MHz": {"HSE06": 23.3, "DD-PBE0": 23.0, "r²SCAN": 23.6, "PBEsol": 21.6, "PBEsol on the mesh": 21.2}, "principal_values_in_HSE06_MHz": [264, 196, 193], "axis_of_b_in_HSE06": "-0.65 0.70 0.31", "quadrupole_coupling_eQVzz/h_MHz": {"HSE06": -19.8, "DD-PBE0": -19.2, "r²SCAN": -19.0, "PBEsol": -16.3, "PBEsol on the mesh": -17.1}, "η_in_HSE06": 0.69}, {"nucleus": "⁶⁹Ga", "count": 1, "place_Å": "-0.02 -0.01 -2.20", "from_the_nearest_atom_with_the_most_spin_Å": 2.2, "neighbours": "3 N at 1.97 to 1.98 Å and 1 Ga at 2.20 Å", "spin_on_each_atom": {"HSE06": 0.012, "DD-PBE0": 0.013, "r²SCAN": 0.013, "PBEsol": 0.018, "PBEsol on the mesh": 0.018}, "spin_in_its_sphere_in_HSE06": {"s": -0.002, "d": 0.005}, "isotropic_a_MHz": {"HSE06": -46.7, "DD-PBE0": -39.9, "r²SCAN": -35.1, "PBEsol": -20.0, "PBEsol on the mesh": -18.6}, "axial_b_MHz": {"HSE06": 4.22, "DD-PBE0": 4.39, "r²SCAN": 4.78, "PBEsol": 4.84, "PBEsol on the mesh": 4.91}, "principal_values_in_HSE06_MHz": [-51.8, -50.1, -38.3], "axis_of_b_in_HSE06": "0.50 0.29 0.82", "quadrupole_coupling_eQVzz/h_MHz": {"HSE06": -28.0, "DD-PBE0": -27.2, "r²SCAN": -26.8, "PBEsol": -24.3, "PBEsol on the mesh": -23.5}, "η_in_HSE06": 0.25}, {"nucleus": "⁶⁹Ga", "count": 2, "place_Å": "4.85 0.94 0.70", "from_the_nearest_atom_with_the_most_spin_Å": 4.99, "neighbours": "4 N at 1.92 to 1.96 Å", "spin_on_each_atom": {"HSE06": 0.006, "DD-PBE0": 0.007, "r²SCAN": 0.007, "PBEsol": 0.008, "PBEsol on the mesh": 0.008}, "spin_in_its_sphere_in_HSE06": {"s": 0.002, "p": 0.003, "d": 0.002}, "isotropic_a_MHz": {"HSE06": 35.5, "DD-PBE0": 37.6, "r²SCAN": 39.7, "PBEsol": 45.0, "PBEsol on the mesh": 49.0}, "axial_b_MHz": {"HSE06": 2.82, "DD-PBE0": 2.88, "r²SCAN": 3.02, "PBEsol": 3.05, "PBEsol on the mesh": 2.97}, "principal_values_in_HSE06_MHz": [41.1, 33.0, 32.4], "axis_of_b_in_HSE06": "0.63 0.66 0.40", "quadrupole_coupling_eQVzz/h_MHz": {"HSE06": 5.93, "DD-PBE0": 5.88, "r²SCAN": 5.82, "PBEsol": 5.63, "PBEsol on the mesh": 5.66}, "η_in_HSE06": 0.33}, {"nucleus": "⁶⁹Ga", "count": 2, "place_Å": "-1.60 -4.62 0.68", "from_the_nearest_atom_with_the_most_spin_Å": 4.94, "neighbours": "4 N at 1.91 to 1.95 Å", "spin_on_each_atom": {"HSE06": 0.006, "DD-PBE0": 0.006, "r²SCAN": 0.006, "PBEsol": 0.007, "PBEsol on the mesh": 0.007}, "spin_in_its_sphere_in_HSE06": {"s": 0.002, "p": 0.004, "d": 0.001}, "isotropic_a_MHz": {"HSE06": 32.6, "DD-PBE0": 34.3, "r²SCAN": 36.3, "PBEsol": 40.0, "PBEsol on the mesh": 45.5}, "axial_b_MHz": {"HSE06": 2.59, "DD-PBE0": 2.65, "r²SCAN": 2.83, "PBEsol": 2.84, "PBEsol on the mesh": 2.77}, "principal_values_in_HSE06_MHz": [37.8, 30.2, 29.8], "axis_of_b_in_HSE06": "-0.22 0.87 -0.45", "quadrupole_coupling_eQVzz/h_MHz": {"HSE06": 6.15, "DD-PBE0": 6.09, "r²SCAN": 6.01, "PBEsol": 5.8, "PBEsol on the mesh": 5.88}, "η_in_HSE06": 0.67}, {"nucleus": "¹⁴N", "count": 4, "place_Å": "3.28 0.02 0.07", "from_the_nearest_atom_with_the_most_spin_Å": 3.28, "neighbours": "4 Ga at 1.92 to 1.96 Å", "spin_on_each_atom": {"HSE06": 0.054, "DD-PBE0": 0.054, "r²SCAN": 0.056, "PBEsol": 0.054, "PBEsol on the mesh": 0.053}, "spin_in_its_sphere_in_HSE06": {"s": 0.006, "p": 0.034}, "isotropic_a_MHz": {"HSE06": 17.0, "DD-PBE0": 16.6, "r²SCAN": 18.0, "PBEsol": 15.5, "PBEsol on the mesh": 16.0}, "core's_part_of_a_in_HSE06_MHz": -2.34, "axial_b_MHz": {"HSE06": 2.59, "DD-PBE0": 2.59, "r²SCAN": 2.71, "PBEsol": 2.5, "PBEsol on the mesh": 2.43}, "principal_values_in_HSE06_MHz": [22.2, 14.4, 14.4], "axis_of_b_in_HSE06": "0.99 -0.10 -0.05", "quadrupole_coupling_eQVzz/h_MHz": {"HSE06": -0.52, "DD-PBE0": -0.51, "r²SCAN": -0.51, "PBEsol": -0.46, "PBEsol on the mesh": -0.47}, "η_in_HSE06": 0.68}, {"nucleus": "¹⁴N", "count": 1, "place_Å": "1.66 0.95 -2.65", "from_the_nearest_atom_with_the_most_spin_Å": 3.27, "neighbours": "4 Ga at 1.91 to 1.98 Å", "spin_on_each_atom": {"HSE06": 0.032, "DD-PBE0": 0.033, "r²SCAN": 0.035, "PBEsol": 0.037, "PBEsol on the mesh": 0.036}, "spin_in_its_sphere_in_HSE06": {"s": 0.003, "p": 0.018}, "isotropic_a_MHz": {"HSE06": 9.19, "DD-PBE0": 9.27, "r²SCAN": 10.5, "PBEsol": 9.62, "PBEsol on the mesh": 9.54}, "core's_part_of_a_in_HSE06_MHz": -1.27, "axial_b_MHz": {"HSE06": 1.46, "DD-PBE0": 1.51, "r²SCAN": 1.67, "PBEsol": 1.65, "PBEsol on the mesh": 1.6}, "principal_values_in_HSE06_MHz": [12.1, 7.76, 7.71], "axis_of_b_in_HSE06": "-0.60 -0.34 0.73", "quadrupole_coupling_eQVzz/h_MHz": {"HSE06": -0.79, "DD-PBE0": -0.78, "r²SCAN": -0.76, "PBEsol": -0.69, "PBEsol on the mesh": -0.67}, "η_in_HSE06": 0.81}], "agreement_between_methods": {"about": "Each is against HSE06. The overlap is 1 − Σ|s − s′|/Σ(|s| + |s′|) over all atoms, and is 1 where their spins are the same. The counts and the mean are over the shells above that have a principal value of 5 MHz or more in HSE06, and the mean is of the changes' sizes, in the principal value whose axis lies nearest to that of HSE06's largest.", "DD-PBE0": {"overlap_of_the_atoms'_spins": 0.99, "shells_with_the_same_sign_of_a": "8 of 8", "same_strongest_shell": true, "mean_change_in_the_largest_principal_value_percent": 4}, "r²SCAN": {"overlap_of_the_atoms'_spins": 0.97, "shells_with_the_same_sign_of_a": "8 of 8", "same_strongest_shell": true, "mean_change_in_the_largest_principal_value_percent": 10}, "PBEsol": {"overlap_of_the_atoms'_spins": 0.94, "shells_with_the_same_sign_of_a": "8 of 8", "same_strongest_shell": true, "mean_change_in_the_largest_principal_value_percent": 22}}, "host_crystal": {"space_group": "P6_3mc", "primitive_cell_Å": ["3.1839 0.0000 0.0000", "-1.5920 2.7574 0.0000", "0.0000 0.0000 5.1846"], "supercell_matrix": [[3, -1, 1], [-2, -3, 2], [1, -2, -2]], "nearest_image_Å": 12.6}, "run_times": ["a rough start in PBEsol or PBEsol+U, an HSE06 relaxation, and the couplings in HSE06 and then in the three other methods, and in PBEsol on a mesh, in VASP (156 atoms): 14,048 s on 32 vCPUs (AMD EPYC)."]}